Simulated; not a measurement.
{"material": "amorphous Al₃₇In₃₅Sn₂₈ oxide", "family": "amorphous oxide semiconductors", "design": {"base": "In", "second": "Al", "second_percent": 37, "third": "Sn", "third_percent": 28, "fourth": null, "fourth_percent": 0}, "nominal_atomic_percent": {"Al": 14.02, "In": 13.26, "O": 62.12, "Sn": 10.61}, "method": "One cell of this glass, which learned potentials quenched from the melt and DFT then relaxed. One cell's values scatter about the glass's. Springs kept the hot anions from pairing. So fast a quench leaves more disorder than a real glass has, and the composition may really crystallise or unmix. VASP then calculated the cells in r²SCAN+rVV10 at one k-point, without spin. A cell counts as relaxed if no force is over 0.15 eV/Å. A learned potential proposes how the ions follow a strain or a field, and directions in which it slides are pinned. That can leave one cell's modulus a fifth too high. The moduli are Voigt's averages, an upper bound. Neighbours are counted within 1.32 times the cation's usual distance to its three nearest anions, and their means are over the cations. The mean bond length averages each kind of bond's median. The formation energy is from the elements' crystals and molecules, whose runs had their own cutoff and k-meshes, with no correction. The electrons' responses are plain r²SCAN's. The spectrum is of independent electrons on a finer mesh, with the empty bands raised by HSE06's shift. Tauc's line is fitted where α is 30,000 to 200,000 per cm, and no gap is given where it ends well below the cells' lowest transitions. The index is at 633 nm, from ε∞ in a finite field, with that spectrum's dispersion.", "check_against_measurements": {"summary": "Against measurements on dense films and bulk glasses of oxides and oxynitrides, this method's mean error, and its root-mean-square error in a change, were: density 1% low and 5% (45 cases); Young's modulus 18% low and 21% (29 cases); index 1% high and 3% (34 cases); dielectric constant κ 3% low and 37% (76 cases); Tauc gap 13% low and 23% (31 cases, and 1 with no value). Over amorphous materials of all sorts, they were 1% high and 2% for 50 bond lengths, and 1% high and 13% for 53 coordination numbers. No formation energy or thermal conductivity was compared.", "properties": {"density": {"bar": "met", "least_change_taken_as_resolved": "12%"}, "Young's modulus": {"bar": "missed, with an error in a change of 21% (23% among films), against a bar of 11% and 64% for predicting no change", "least_change_taken_as_resolved": "26%"}, "refractive index": {"bar": "missed, with an error in a change of 4.1% among films, against a bar of 3.5% and 19% for predicting no change", "least_change_taken_as_resolved": "7%"}, "dielectric constant κ": {"bar": "missed, with an error in a change of 37% (45% among films), against a bar of 15% and 90% for predicting no change", "least_change_taken_as_resolved": "57%"}, "mean bond length": {"bar": "missed, with an error in a change of 2.7% among films, against a bar of 2% and 22% for predicting no change", "least_change_taken_as_resolved": "4%"}, "mean coordination number": {"bar": "missed, with an error in a change of 13% (15% among films), against a bar of 10% and 69% for predicting no change", "least_change_taken_as_resolved": "17%"}}}, "atoms_in_the_cell": {"Al": 14, "In": 14, "O": 64, "Sn": 11}, "density_g_per_cm3": 5.813, "youngs_modulus_gpa": 145.924, "mean_coordination": 5.538, "mean_bond_length_angstrom": 2.039, "formation_energy_ev_per_atom": -2.281, "static_dielectric_constant": 12.822, "refractive_index": 1.961, "bulk_modulus_gpa": 127.357, "shear_modulus_gpa": 55.737, "electronic_dielectric_constant": 3.703, "hse06_gap_between_levels_at_gamma_ev": 2.838, "failures": [], "structure_from_the_learned_potential": {"cubic_cell_side_angstrom": 10.739, "positions_angstrom": {"Al": [[1.217, 7.749, 0.381], [3.166, 2.622, 9.701], [9.316, 3.452, 0.094], [0.119, 4.884, 2.77], [4.097, 8.557, 2.454], [0.809, 2.338, 1.27], [4.964, 10.705, 0.352], [7.575, 0.933, 5.321], [9.107, 8.929, 4.566], [9.781, 10.477, 7.144], [4.748, 4.227, 7.042], [2.193, 5.426, 8.845], [7.469, 1.708, 2.004], [6.818, 9.391, 2.219]], "In": [[4.554, 10.234, 5.063], [6.993, 8.801, 6.891], [3.107, 5.22, 4.418], [8.091, 0.71, 9.759], [5.321, 0.888, 8.231], [10.382, 2.145, 4.449], [5.712, 8.185, 10.033], [3.577, 5.924, 1.13], [1.415, 7.819, 3.433], [9.742, 5.71, 8.496], [6.21, 4.572, 10.307], [6.005, 3.499, 3.983], [8.915, 5.734, 4.785], [6.07, 7.037, 4.12]], "O": [[9.746, 1.007, 8.291], [4.216, 4.071, 10.707], [4.264, 6.832, 3.071], [4.904, 5.694, 5.706], [3.814, 9.734, 9.906], [7.876, 7.776, 5.212], [10.236, 6.899, 10.581], [3.24, 3.798, 5.935], [8.201, 4.943, 0.191], [10.537, 3.926, 1.369], [5.408, 6.372, 0.226], [7.116, 5.23, 3.926], [3.757, 5.496, 8.057], [6.702, 0.231, 1.382], [10.567, 2.151, 10.517], [9.8, 7.632, 7.791], [4.603, 1.581, 10.339], [8.645, 5.139, 6.759], [6.901, 1.526, 3.822], [2.334, 7.043, 5.402], [10.366, 4.27, 4.349], [2.079, 6.281, 10.375], [5.582, 9.254, 3.495], [7.982, 2.325, 0.309], [7.843, 7.739, 10.23], [8.524, 9.576, 3.042], [1.084, 0.481, 1.374], [6.237, 10.33, 9.625], [0.796, 2.095, 6.514], [0.338, 10.703, 3.928], [8.887, 10.366, 5.607], [4.101, 3.96, 3.056], [9.253, 1.519, 2.527], [6.247, 4.493, 8.241], [1.691, 5.712, 2.875], [2.409, 2.667, 0.644], [9.635, 6.194, 2.738], [2.622, 8.135, 7.788], [5.115, 8.356, 5.738], [0.661, 9.741, 7.15], [6.304, 0.058, 6.243], [0.217, 8.506, 1.829], [4.092, 2.661, 7.998], [9.219, 10.108, 0.195], [0.945, 5.881, 7.682], [6.201, 3.048, 1.864], [1.297, 2.434, 3.089], [7.148, 1.852, 8.273], [10.53, 7.874, 4.929], [0.88, 8.97, 9.816], [3.972, 0.688, 2.001], [9.456, 3.732, 8.913], [2.69, 7.936, 1.445], [2.919, 9.389, 3.613], [2.045, 1.223, 8.895], [8.474, 9.685, 8.151], [7.169, 7.596, 2.215], [3.34, 1.155, 4.702], [5.979, 3.205, 6.047], [5.776, 7.632, 8.075], [5.213, 9.057, 1.136], [8.653, 2.256, 5.817], [3.61, 0.087, 7.114], [1.835, 3.717, 8.993]], "Sn": [[10.103, 10.411, 2.025], [0.357, 2.381, 8.595], [4.244, 2.643, 1.505], [2.295, 9.958, 8.682], [2.186, 0.542, 3.101], [7.671, 3.442, 7.216], [4.145, 7.123, 6.94], [0.878, 7.7, 6.732], [8.541, 6.684, 1.131], [9.556, 8.642, 9.588], [2.783, 1.946, 6.495]]}}, "structure_relaxed_by_dft": {"cubic_cell_side_angstrom": 10.722, "positions_angstrom": {"Al": [[1.222, 7.737, 0.378], [3.166, 2.62, 9.676], [9.301, 3.449, 0.096], [0.126, 4.872, 2.762], [4.089, 8.55, 2.448], [0.799, 2.326, 1.263], [4.96, 10.678, 0.339], [7.561, 0.939, 5.306], [9.081, 8.913, 4.558], [9.775, 10.467, 7.121], [4.735, 4.221, 7.04], [2.185, 5.415, 8.838], [7.451, 1.714, 1.997], [6.809, 9.38, 2.215]], "In": [[4.547, 10.224, 5.051], [6.98, 8.789, 6.903], [3.096, 5.227, 4.416], [8.075, 0.714, 9.75], [5.315, 0.879, 8.204], [10.365, 2.138, 4.45], [5.729, 8.134, 10.036], [3.581, 5.898, 1.143], [1.402, 7.816, 3.431], [9.71, 5.706, 8.501], [6.217, 4.511, 10.316], [5.979, 3.508, 3.977], [8.918, 5.735, 4.787], [6.068, 7.026, 4.118]], "O": [[9.729, 1.006, 8.274], [4.198, 4.054, 10.666], [4.258, 6.83, 3.077], [4.905, 5.682, 5.702], [3.802, 9.717, 9.897], [7.854, 7.77, 5.214], [10.236, 6.888, 10.563], [3.229, 3.798, 5.916], [8.206, 4.946, 0.187], [10.526, 3.92, 1.358], [5.426, 6.325, 0.26], [7.12, 5.217, 3.921], [3.743, 5.482, 8.041], [6.695, 0.233, 1.368], [10.524, 2.117, 10.51], [9.789, 7.626, 7.777], [4.604, 1.577, 10.318], [8.627, 5.141, 6.755], [6.89, 1.531, 3.806], [2.319, 7.039, 5.391], [10.353, 4.254, 4.337], [2.085, 6.269, 10.367], [5.574, 9.244, 3.492], [7.935, 2.352, 0.297], [7.847, 7.724, 10.211], [8.502, 9.574, 3.038], [1.087, 0.469, 1.372], [6.229, 10.295, 9.596], [0.789, 2.093, 6.494], [0.341, 10.681, 3.928], [8.872, 10.357, 5.593], [4.076, 3.983, 3.02], [9.238, 1.527, 2.505], [6.234, 4.488, 8.238], [1.687, 5.712, 2.864], [2.397, 2.645, 0.631], [9.627, 6.182, 2.741], [2.621, 8.113, 7.789], [5.106, 8.355, 5.741], [0.672, 9.731, 7.127], [6.298, 0.064, 6.232], [0.201, 8.487, 1.82], [4.081, 2.659, 7.98], [9.205, 10.091, 0.192], [0.931, 5.867, 7.679], [6.177, 3.051, 1.858], [1.294, 2.426, 3.078], [7.135, 1.855, 8.265], [10.5, 7.859, 4.927], [0.886, 8.964, 9.798], [3.963, 0.677, 1.987], [9.447, 3.723, 8.907], [2.685, 7.937, 1.444], [2.914, 9.379, 3.613], [2.04, 1.222, 8.878], [8.47, 9.675, 8.131], [7.171, 7.588, 2.219], [3.345, 1.171, 4.684], [5.956, 3.194, 6.037], [5.773, 7.599, 8.076], [5.216, 9.034, 1.132], [8.636, 2.257, 5.808], [3.596, 0.08, 7.089], [1.826, 3.707, 8.982]], "Sn": [[10.084, 10.396, 2.017], [0.35, 2.373, 8.591], [4.224, 2.634, 1.492], [2.298, 9.942, 8.663], [2.184, 0.54, 3.098], [7.651, 3.444, 7.204], [4.145, 7.115, 6.936], [0.877, 7.686, 6.73], [8.543, 6.679, 1.134], [9.554, 8.635, 9.569], [2.775, 1.949, 6.476]]}}, "run_times": ["melt and quench on the learned potential PET-MAD-S 1.6 (with VASP's single points, to correct its pressure), 6 runs (100 to 103 atoms): 2,999 to 4,299 s each on 16 vCPUs (AMD EPYC).", "r²SCAN+rVV10 relaxation in VASP, 6 runs (100 to 103 atoms): 355 to 1,814 s each on 16 vCPUs (AMD EPYC, Intel Xeon).", "r²SCAN response to a field in VASP, 4 runs (100 to 103 atoms): 1,667 to 3,076 s each on 16 vCPUs (AMD EPYC, Intel Xeon).", "r²SCAN+rVV10 force constants in VASP, 4 runs (100 to 103 atoms): 747 to 1,162 s each on 16 vCPUs (AMD EPYC, Intel Xeon).", "r²SCAN+rVV10 elastic constants in VASP, 6 runs (100 to 103 atoms): 1,037 to 1,899 s each on 16 vCPUs (AMD EPYC, Intel Xeon).", "HSE06 levels in VASP, 4 runs (100 to 103 atoms): 103 to 267 s each on 16 vCPUs (AMD EPYC, Intel Xeon).", "r²SCAN optical spectrum in VASP, 4 runs (100 to 103 atoms): 827 to 1,879 s each on 16 vCPUs (AMD EPYC, Intel Xeon)."]}